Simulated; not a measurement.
{"formula": "Na3CrSiO4(CO3)", "space_group": "P2_1/m", "property": "refractive index and optical absorption", "method": {"name": "r²SCAN+U by independent particles, moved to HSE06's gap, without excitons, local fields, phonons or spin–orbit coupling", "program": "dft", "known_error": "We have no test on magnets, and in our tests on 54 other crystals with direct gaps over 1.2 eV, it missed the refractive index measured below the gap by 3% on average."}, "notes": ["In a magnet one shift for all transitions is crude, and those within an ion's own shell, which colour many such crystals, are missing.", "The onsets share the error of HSE06's gap. In our tests on 44 magnetic insulators of 3d metals, HSE06 missed the measured gap, mostly an edge of absorption, by 0.7 eV on average, and was usually too wide.", "The remaining notes are on the crystal's structure and ground state.", "In our tests on oxides, the gap in r²SCAN with a U missed measured ones by 0.5 eV on average, and was about as often too wide as too narrow.", "r²SCAN+U can choose the wrong magnetic order, or give one to a crystal that really has none."], "caution": "Some of these results are doubtful; see the notes after them.", "structure": {"cell": {"a": 5.162, "b": 6.544, "c": 8.801, "beta": 91.79}, "sites": [["Na", "2e", 0.2227, 0.25, 0.0886], ["Na", "4f", 0.2614, 0.5156, 0.7213], ["Cr", "2e", 0.7853, 0.25, 0.6602], ["Si", "2e", 0.2827, 0.25, 0.4214], ["C", "2e", 0.7132, 0.25, 0.9391], ["O", "2e", 0.1244, 0.25, 0.5771], ["O", "2e", 0.5181, 0.25, 0.8428], ["O", "2e", 0.5937, 0.25, 0.466], ["O", "2e", 0.6843, 0.25, 0.0817], ["O", "2e", 0.9408, 0.25, 0.8813], ["O", "4f", 0.2161, 0.0525, 0.3133]], "relaxed_in": "r²SCAN+U (U = 1 eV on Cr)", "starting_structure": "a calculated one from the Materials Project"}, "values": {"refractive_index_at_long_wavelengths": 1.64, "electronic_permittivity": 2.69, "refractive_index_at_589_nm": 1.66, "refractive_index_at_589_nm_by_polarisation": {"along b": 1.62, "at 14° from a": 1.65, "at 12° from c": 1.7}, "birefringence_at_long_wavelengths": 0.076, "birefringence_at_589_nm": 0.079, "abbe_number": 48, "onset_of_direct_absorption_at_1_per_μm_eV": 4.98, "onset_above_band_gap_eV": 0.02, "onset_of_direct_absorption_at_10_per_μm_eV": 6.21, "direct_absorption_at_589_nm_per_μm": 0, "efficiency_of_an_ideal_solar_cell_0.5_μm_thick_by_direct_absorption_percent": 0.0}, "ground_state": {"method": "r²SCAN+U", "program": "dft", "energy_above_hull_meV_per_atom": 16, "magnetic_order": "antiferromagnetic"}, "notes_on_the_results": {"notes": ["Every transition is moved up by 1.56 eV, which makes the least direct gap 4.98 eV, as in HSE06. That is also its band gap, to within 0.02 eV.", "The transition across r²SCAN+U's least direct gap is weak: its Kane energy 2|p|²/m is 0.02 eV, as a mean over polarisations. The first transition at that point whose mean Kane energy is 1 eV or more lies 2.89 eV higher.", "Some polarisation reaches 1 per μm at 4.98 eV, but from 5.07 to 5.27 eV none does, and only at 5.93 eV do they all. The first polarisation lies at 27° from b and the last perpendicular to the bc plane, 70° apart. In between, the strongest absorption falls back to 0.13 per μm, at 5.20 eV.", "Up to 12 eV, the mean ε₂, smoothed by 0.1 eV, has peaks of 1.4 at 6.4 eV, 1.9 at 7.2 eV, 2.0 at 7.9 eV and 2.6 at 9.5 eV.", "A weaker band lies below the main absorption, and the onset at 1 per μm may be either's."]}, "run_times": {"this_property": ["HSE06 single point with band energies (52 atoms, 12 k-points, bands at 4 k-points, spin-polarised): 87 s on 32 vCPUs (Intel Xeon).", "r²SCAN+U single point with independent-particle optics (52 atoms, 72 k-points, 36-point k-mesh for the optics, 338 bands, k·p interpolation between the k-points, spin-polarised): 4.9 min on 16 vCPUs (Intel Xeon).", "r²SCAN+U single point with independent-particle optics (52 atoms, 72 k-points, 1 k-point for the optics, 96 empty bands, spin-polarised): 2.2 min on 16 vCPUs (Intel Xeon).", "Together these used 2.7 vCPU-hours."]}}